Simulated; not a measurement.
{"material": "amorphous Ti₇₀Zr₂₂Cu₈", "family": "amorphous metals", "design": {"base": "Ti", "second": "Zr", "second_percent": 22, "third": "Cu", "third_percent": 8, "fourth": null, "fourth_percent": 0}, "nominal_atomic_percent": {"Cu": 8.0, "Ti": 70.0, "Zr": 22.0}, "method": "One cell of this glass, which learned potentials quenched from the melt and DFT then relaxed. One cell's values scatter about the glass's. So fast a quench leaves more disorder than a real glass has, and the composition may really crystallise or unmix. VASP then calculated the cells in r²SCAN at one k-point, without spin. A cell counts as relaxed if no force is over 0.15 eV/Å. For the moduli, our DFT code relaxed the atoms of this cell further, to a tolerance of 0.01 eV/Å, in r²SCAN at one k-point, at VASP's volume and with spin treated as in VASP. Atoms moved by up to 0.58 Å, so the moduli are of a slightly different structure from the other values'. Our DFT code then relaxed the atoms again under each of six strains, at ±1%. A cell gives no moduli if an atom then moves by over 0.15 Å. One k-point is coarse for a metal, so a finer mesh could move the moduli either way. The moduli are Voigt's averages, an upper bound. Neighbours are counted within the mean of their solid-angle shells, and their means are over the atoms. The mean bond length averages each kind of bond's median. The formation energy is from the elements' crystals and molecules, whose runs had their own cutoff and k-meshes, with no correction.", "check_against_measurements": {"summary": "Against measurements on amorphous metals, this method's mean error, and its root-mean-square error in a change, were: density 3% high and 9% (31 cases); Young's modulus 9% low and 17% (58 cases, and 2 with no value). Over amorphous materials of all sorts, they were 1% high and 2% for 50 bond lengths, and 1% high and 13% for 53 coordination numbers. No formation energy or thermal conductivity was compared. Magnetisations were compared almost only for alloys rich in Fe, Co and Ni. The spins start parallel, so a dilute alloy can keep a moment here and really be no ferromagnet, as Co₄₅Y₅₅ did, with 0.12 T. Moduli for which DFT relaxed the atoms under strain, as here, weren't compared with measurements. In those that were, a learned potential proposed how the atoms shift, which relaxes them less fully, and so gives stiffer values. So this record's method is probably further below measured moduli, on average, than that comparison shows.", "properties": {"density": {"bar": "missed, with an error in a change of 9%, against a bar of 5.5% and 80% for predicting no change", "least_change_taken_as_resolved": "10%"}, "Young's modulus": {"bar": "unchecked", "least_change_taken_as_resolved": "22%"}}}, "atoms_in_the_cell": {"Cu": 8, "Ti": 70, "Zr": 22}, "density_g_per_cm3": 5.348, "youngs_modulus_gpa": 63.685, "mean_coordination": 12.24, "mean_bond_length_angstrom": 2.937, "formation_energy_ev_per_atom": 0.108, "bulk_modulus_gpa": 104.008, "shear_modulus_gpa": 22.778, "failures": [], "structure_from_the_learned_potential": {"cubic_cell_side_angstrom": 12.216, "positions_angstrom": {"Cu": [[3.3, 1.733, 8.814], [0.744, 1.018, 4.988], [0.3, 2.825, 0.062], [2.198, 1.328, 11.732], [8.169, 1.219, 7.785], [11.192, 6.0, 3.849], [11.389, 2.077, 9.736], [8.159, 3.901, 9.119]], "Ti": [[9.461, 4.262, 3.154], [11.372, 7.062, 10.144], [7.114, 8.652, 9.834], [10.994, 8.684, 2.968], [3.517, 5.824, 11.73], [7.769, 2.349, 2.091], [6.1, 7.474, 12.084], [10.538, 11.853, 8.7], [2.011, 10.804, 11.682], [6.748, 3.726, 6.905], [10.171, 0.318, 6.03], [9.45, 6.013, 8.485], [1.911, 3.644, 6.854], [10.769, 6.979, 6.205], [6.948, 5.302, 4.379], [5.453, 4.294, 0.987], [5.826, 9.314, 7.498], [9.117, 5.02, 5.96], [1.453, 12.179, 9.307], [3.123, 8.207, 4.047], [8.9, 1.612, 10.318], [1.764, 8.043, 11.137], [8.172, 10.942, 7.564], [5.483, 7.569, 5.409], [7.716, 5.841, 1.625], [2.104, 10.878, 4.217], [4.275, 1.639, 1.45], [2.66, 0.309, 6.65], [0.134, 1.497, 7.422], [0.291, 8.118, 7.984], [6.9, 11.64, 10.043], [8.841, 7.17, 3.855], [10.48, 5.988, 1.125], [11.998, 4.945, 7.857], [10.749, 10.825, 1.409], [4.364, 2.386, 6.465], [0.033, 3.986, 2.424], [8.151, 7.757, 6.451], [8.776, 6.631, 11.098], [3.801, 0.6, 4.033], [0.35, 10.924, 6.971], [4.249, 4.838, 5.677], [4.366, 7.578, 9.453], [10.149, 2.916, 0.621], [11.694, 11.248, 4.111], [3.261, 9.844, 6.378], [4.357, 0.21, 11.035], [0.675, 5.48, 11.904], [11.618, 8.455, 0.314], [7.31, 9.772, 5.133], [6.467, 1.502, 11.991], [4.6, 9.674, 10.929], [1.828, 6.102, 9.407], [8.015, 3.849, 11.889], [1.061, 9.908, 1.944], [10.162, 9.685, 5.83], [9.748, 8.854, 8.507], [4.88, 10.3, 4.184], [2.573, 3.792, 1.192], [8.861, 0.279, 0.609], [4.494, 11.403, 8.59], [11.562, 3.39, 5.311], [9.993, 2.919, 7.654], [6.186, 0.254, 3.054], [2.415, 9.601, 8.982], [4.18, 3.102, 11.227], [1.138, 5.576, 5.039], [10.586, 4.363, 10.438], [12.11, 9.941, 10.111], [3.707, 11.21, 1.801]], "Zr": [[8.69, 8.6, 1.162], [3.507, 8.427, 1.177], [6.003, 1.968, 9.13], [4.116, 4.552, 8.517], [6.409, 10.705, 0.647], [2.281, 3.043, 4.106], [8.773, 11.188, 3.397], [6.504, 6.404, 7.921], [1.462, 3.261, 9.937], [1.121, 6.749, 2.199], [0.668, 8.525, 5.124], [6.166, 5.115, 10.447], [9.338, 10.239, 10.958], [4.09, 5.812, 2.974], [2.925, 7.023, 6.892], [1.315, 0.813, 2.005], [6.214, 8.213, 2.73], [11.633, 0.295, 11.588], [5.493, 3.015, 3.765], [8.249, 2.224, 5.036], [6.024, 0.095, 6.187], [10.559, 1.461, 2.965]]}}, "structure_relaxed_by_dft": {"cubic_cell_side_angstrom": 12.213, "positions_angstrom": {"Cu": [[3.256, 1.774, 8.821], [0.719, 1.053, 4.921], [0.399, 2.841, 0.061], [2.188, 1.284, 11.666], [8.069, 1.197, 7.84], [11.25, 5.983, 3.9], [11.378, 2.042, 9.655], [8.231, 3.884, 9.154]], "Ti": [[9.542, 4.26, 3.168], [11.366, 6.962, 10.114], [7.07, 8.649, 9.854], [11.003, 8.657, 2.908], [3.513, 5.854, 11.542], [7.739, 2.53, 2.078], [6.103, 7.409, 12.097], [10.556, 11.757, 8.683], [2.031, 10.797, 11.722], [6.815, 3.697, 6.979], [10.083, 0.205, 6.022], [9.428, 6.004, 8.469], [1.9, 3.559, 6.86], [10.815, 6.967, 6.233], [7.01, 5.313, 4.511], [5.444, 4.363, 0.896], [5.847, 9.377, 7.531], [9.174, 4.929, 6.04], [1.435, 12.141, 9.332], [3.079, 8.226, 4.04], [8.897, 1.506, 10.356], [1.78, 8.04, 11.116], [8.151, 10.942, 7.669], [5.457, 7.653, 5.413], [7.682, 5.774, 1.703], [2.049, 10.979, 4.226], [4.267, 1.689, 1.478], [2.684, 0.375, 6.643], [0.092, 1.415, 7.362], [0.194, 8.245, 8.042], [6.833, 11.661, 10.048], [8.917, 7.214, 3.786], [10.46, 5.893, 1.077], [11.888, 4.826, 7.804], [10.899, 10.876, 1.407], [4.429, 2.427, 6.48], [0.011, 3.91, 2.447], [8.14, 7.872, 6.352], [8.731, 6.605, 11.019], [3.865, 0.593, 4.034], [0.402, 10.91, 6.965], [4.194, 4.872, 5.643], [4.356, 7.587, 9.279], [10.232, 2.775, 0.63], [11.651, 11.156, 4.163], [3.407, 9.958, 6.338], [4.397, 0.18, 11.16], [0.681, 5.475, 11.886], [11.675, 8.354, 0.322], [7.302, 10.018, 5.211], [6.467, 1.614, 12.005], [4.517, 9.563, 10.922], [1.747, 6.157, 9.266], [8.122, 3.886, 11.865], [1.144, 9.831, 1.96], [10.156, 9.671, 5.931], [9.623, 8.78, 8.592], [4.901, 10.302, 4.06], [2.555, 3.957, 1.252], [8.756, 0.326, 0.796], [4.429, 11.463, 8.66], [11.549, 3.417, 5.309], [9.936, 2.781, 7.599], [6.309, 0.283, 3.007], [2.411, 9.587, 8.958], [4.02, 3.146, 11.267], [1.228, 5.564, 5.096], [10.565, 4.309, 10.483], [12.049, 9.867, 10.211], [3.669, 11.172, 1.777]], "Zr": [[8.77, 8.505, 1.005], [3.515, 8.25, 1.185], [5.962, 2.052, 9.226], [4.107, 4.607, 8.506], [6.339, 10.669, 0.602], [2.31, 3.048, 4.057], [8.793, 10.968, 3.252], [6.573, 6.391, 7.82], [1.401, 3.298, 9.861], [1.136, 6.65, 2.236], [0.662, 8.579, 5.136], [6.167, 5.132, 10.38], [9.243, 10.43, 10.982], [4.27, 5.847, 3.066], [2.86, 7.176, 6.853], [1.322, 0.788, 1.944], [6.357, 8.3, 2.761], [11.585, 0.277, 11.504], [5.504, 3.07, 3.725], [8.204, 2.212, 5.042], [5.912, 0.102, 6.283], [10.526, 1.44, 3.055]]}}, "run_times": ["tight r²SCAN relaxation in our DFT code, 6 runs (100 atoms): 103 to 229 s each on 16 vCPUs (AMD EPYC, Intel Xeon).", "r²SCAN relaxations in our DFT code at a strain of each sign, 23 runs (100 atoms): 111 to 336 s each on 16 vCPUs (AMD EPYC, Intel Xeon)."]}